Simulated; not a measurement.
{"formula": "Na2S2", "space_group": "P6_3/mmc", "property": "relaxed structure and ground state", "method": {"name": "r²SCAN", "program": "ABINIT 10.8.3", "in_general": "The crystal is relaxed with density functional theory in ABINIT, a plane-wave PAW code, using r²SCAN, a meta-GGA functional, with spin. DFT starts from a learned potential's guess (PET-MAD or PET-OMat) where that lies near the starting structure, and from the starting structure too where the guess goes far. A few collinear magnetic orders are tried wherever a moment survives, and the relaxation keeps the starting symmetry unless such an order lowers it. All this is at 0 K, for perfectly ordered crystals, without zero-point energy, spin–orbit coupling, a Hubbard U or long-range dispersion forces. ABINIT's PAW files are the JTH set, which was made with PBE.", "caveats": ["This is β-Na₂S₂, one of its two hexagonal forms."]}, "notes": ["Its formula, as written here, counts as 2 formula units."], "values": {"volume_Å3_per_atom": 22.1, "density_g_per_cm3": 2.07, "formation_energy_eV_per_atom": -1.006, "band_gap_eV": 1.58, "least_direct_gap_eV": 1.58, "magnetic_order": "none"}, "structure": {"cell": {"a": 4.469, "c": 10.222}, "sites": [["Na", "2a", 0, 0, 0], ["Na", "2c", "1/3", "2/3", 0.25], ["S", "4f", "1/3", "2/3", 0.6441]], "relaxed_in": "r²SCAN", "starting_structure": "a calculated one from the Materials Project", "before_relaxation": {"space_group": "P6_3/mmc", "cell": {"a": 4.452, "c": 10.176}, "sites": [["Na", "2a", 0, 0, 0], ["Na", "2c", "1/3", "2/3", 0.25], ["S", "4f", "1/3", "2/3", 0.6442]]}}, "notes_on_the_results": {"notes": ["Relaxed Na₂S₂ (its formula unit is taken as NaS): space group P6_3/mmc, 8 atoms in the primitive cell, 22.10 Å³ per atom, 2.07 g/cm³", "Neighbours: Na1 has 6 S at 2.97 Å [NaS₆ octahedron, angles 82 to 98°]. Na2 has 6 S at 2.80 Å. S has 1 S at 2.17 Å and 6 Na (3 at 2.80 and 3 at 2.97 Å). The shortest Na–Na distance is 3.63 Å.", "Formation energy: −1.006 eV per atom, from bcc Na (space group Im-3m) and orthorhombic S₈ (space group Fddd).", "Magnetism: no moments survive from a start with parallel spins.", "Band gap (r²SCAN): 1.58 eV, direct, at Γ."]}, "run_times": {"this_calculation": ["ABINIT, r²SCAN single point, 2 runs (8 atoms): 70 s (147 k-points) and 89 s (32 k-points, spin-polarised, light settings) on 16 vCPUs (AMD EPYC).", "The learned potential PET-OMat, finite-difference Hessian to precondition DFT's relaxation (8 atoms): 8 s on 4 vCPUs (Intel Xeon).", "ABINIT, r²SCAN relaxation (8 atoms, 32 k-points, 3 steps): 2.8 min on 16 vCPUs (AMD EPYC).", "ABINIT, r²SCAN single point with band energies (8 atoms, 75 k-points, bands at 48 k-points): 97 s on 16 vCPUs (AMD EPYC).", "Together these used 1.9 vCPU-hours."]}}